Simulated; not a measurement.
{"series": "Scattering at Ru2Al3(110), under a thin layer or a sheet", "what_changes": "the layer", "about": "These values are gathered from the members' own records, and the series may have further members that aren't given here. A pair of members is compared in the methods that have both. The methods disagree on it if two put it in opposite orders, each by more than any stated margin, and it's otherwise too close to tell if one is within that margin. Signs are counted likewise. A percentage is null where the mean size is within the margin. Agreement between methods doesn't show that they're right.", "quantities": [{"quantity": "drift_lost", "methods_and_checks": ["Plane-wave PAW DFT in the DFT code gave the probabilities with which the face reflects each Bloch state at the Fermi level of a half-infinite crystal into each other one. Boltzmann's equation then gave what that costs a current along the face, with the crystal's own band velocities and one mean free path for all states. Nothing is fitted. Structures were relaxed in r²SCAN (with rVV10 under a sheet), in cells about 1 nm wide, but for steps and ordered layers. A learned potential first relaxed any defects and roughness, and annealed or melted any cover that was laid at random, which may have ordered. All methods share those structures. Faces and their endings were chosen by their geometry, and not by their energies. drift_lost is 0 for a face that keeps every electron's velocity along it, and 1 for a diffuse one, and it passes 1 where electrons are turned back. One minus it is the specularity that gives a thick film the same resistivity under Fuchs' boundary condition on this crystal's own Fermi surface. That isn't the one that the free-electron formula would fit, nor the share that keeps its wavevector. The added resistivity times the thickness is for one such face on a film that is much thicker than the mean free path, and doesn't depend on that path. Both are means over the current's directions in the face, unless one is named. A point defect's cross-section is the rise in drift_lost over the flat bare face's, times the area for each defect. The atoms are frozen. Left out are roughness on scales beyond the cell, any conduction by surface states or by a covering layer itself, collisions while an electron lingers at the face, and a thin film's own quantised bands. This method missed its lab check. The main method differed from 14 measured rises in resistivity of thin single-crystal films, of 6 elemental metals, by a factor of 1.8 on average (all too low), with a guessed roughness or cover and the other face diffuse. In the one magnet it was over fourfold too low. It differed from 12 measured effects of covering or roughening a face by a factor of 2.0 on average, and on differences between one metal's covers did hardly better than predicting none. Nearly all of those measurements are from one laboratory. No compound has a firm check. Earlier calculations of scattering at faces missed too. For adsorbates in eight small cells, a cutoff of 570 eV, a thicker slab and a denser self-consistent mesh each moved drift_lost by at most 1.5%, four times the summed k-points by at most 3% (but one bare face's by 7%), and a deeper and finer relaxation by at most 6%. Cells 1.5 times as wide moved it by at most 3% for four rough faces and by +13% for an oxidised one, and raised four lone adsorbates' cross-sections by 0 to 23%. A smearing of 0.2 eV can itself change a face's reflections. Quantum wave packets, in tight-binding models fitted to DFT, were run on wide unrelaxed films 4 to 10 nm thick, with a lifetime of 15 fs. Their rise over the bulk's resistivity was the following multiple of this model's for the same finite film: 1.07 to 1.4 for rough Cu(111) and Cu(100), 1.4 to 1.6 for rough Rh(111), 1.6 to 2.4 for rough Mo(100), 0.8 to 0.9 for flat Cu(111), 1.2 to 1.3 for flat Rh(111), and 1.6 to 1.9 for flat Mo(100). On flat Cu(100) they gave a rise of 2 to 4%, where this model gives under 0.5%."], "members": [{"member": "flat and bare", "r²SCAN": 0.419, "PBEsol": 0.392, "LAK": 0.407}, {"member": "a thin quenched layer of Al2O3", "note": "Its two samples' drift_lost differs by 0.06.", "r²SCAN": 0.844, "PBEsol": 0.854, "LAK": 0.851}, {"member": "a thin quenched layer of SiO2", "r²SCAN": 0.826, "PBEsol": 0.827, "LAK": 0.828}, {"member": "a thin quenched layer of TiN", "note": "So thin a layer of TiN can crystallise as it cools, and its scattering then hangs on how its count of atoms fits the cell. Here each sample formed planes, of 32+36 or 34+34 atoms. Sample 1 of the layer is at least partly crystalline: in its most ordered slice of 16 heavy atoms, the strongest Bragg peak off the normal is 0.99 of the way from that of random places to a lattice's. Sample 2 of the layer is at least partly crystalline: in its most ordered slice of 16 heavy atoms, the strongest Bragg peak off the normal is 0.97 of the way from that of random places to a lattice's. Its two samples' drift_lost differs by 0.08.", "r²SCAN": 0.785, "PBEsol": 0.804, "LAK": 0.791}], "agreement": {"margin": 0.02, "all methods": {"on_each_member's_sign": {"agree": 4, "disagree": 0}, "on_each_pair's_order": {"agree": 5, "disagree": 0, "too_close_to_tell": 1}}, "PBEsol against r²SCAN": {"on_each_member's_sign": {"agree": 4, "disagree": 0}, "on_each_pair's_order": {"agree": 5, "disagree": 0, "too_close_to_tell": 1}, "mean_difference": 0.00075, "mean_absolute_difference_as_percent_of_the_mean_size": 2.0, "mean_absolute_difference_in_changes_between_members_as_percent_of_their_mean_size": 11.2}, "LAK against r²SCAN": {"on_each_member's_sign": {"agree": 4, "disagree": 0}, "on_each_pair's_order": {"agree": 5, "disagree": 0, "too_close_to_tell": 1}, "mean_difference": 0.00075, "mean_absolute_difference_as_percent_of_the_mean_size": 0.9, "mean_absolute_difference_in_changes_between_members_as_percent_of_their_mean_size": 4.6}}}]}